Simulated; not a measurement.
{"formula": "GdCoH6", "space_group": "R-3m", "property": "refractive index and optical absorption", "method": {"name": "r²SCAN by independent particles, moved to HSE06's gap, without excitons, local fields, phonons or spin–orbit coupling", "program": "dft", "known_error": "In our test on pyrite, in which so large a shift was set by d levels, this method put the edge of absorption over 1 eV too high."}, "notes": ["In a magnet one shift for all transitions is crude, and those within an ion's own shell, which colour many such crystals, are missing. r²SCAN misplaces the f levels of Gd, so the transitions from or to them are unreliable.", "The onsets share the error of HSE06's gap. In our tests on eight compounds of Cr, Fe, Co or Ni without moments, HSE06's gap was always wider than the measured one, by 0.5 to 2.3 eV, about as much as it lay above plain r²SCAN's.", "The remaining notes are on the crystal's structure and ground state.", "The gap in r²SCAN is typically 20 to 30% too narrow, by our tests.", "r²SCAN can choose the wrong magnetic order, or give one to a crystal that really has none."], "caution": "Some of these results are doubtful; see the notes after them.", "values": {"refractive_index_at_long_wavelengths": 2.47, "electronic_permittivity": 6.12, "refractive_index_at_589_nm": 2.6, "refractive_index_at_589_nm_by_polarisation": {"across c": 2.57, "along c": 2.65}, "birefringence_at_long_wavelengths": 0.067, "birefringence_at_589_nm": 0.084, "abbe_number": 16, "onset_of_direct_absorption_at_1_per_μm_eV": 3.63, "onset_above_band_gap_eV": 1.05, "onset_of_direct_absorption_at_10_per_μm_eV": 3.94, "direct_absorption_at_589_nm_per_μm": 0, "efficiency_of_an_ideal_solar_cell_0.5_μm_thick_by_direct_absorption_percent": 0.5}, "structure": {"cell": {"a": 4.337, "c": 11.093}, "sites": [["Gd", "3a", 0, 0, 0], ["Co", "3b", 0, 0, 0.5], ["H", "18h", 0.1661, 0.8339, 0.2415]], "relaxed_in": "r²SCAN", "starting_structure": "a guess, made by putting other elements into another crystal's structure, and relaxing or resizing it with learned potentials"}, "ground_state": {"method": "r²SCAN", "program": "dft", "energy_above_hull_meV_per_atom": 0, "magnetic_order": "antiferromagnetic"}, "notes_on_the_results": {"notes": ["The shift to HSE06's gap, of 1.32 eV, is probably set by d or f levels. It would then be false for the other transitions, and this spectrum far from the real one.", "Every transition is moved up by 1.32 eV, which makes the least direct gap 3.61 eV, as in HSE06. The band gap in HSE06 is 2.59 eV, and without phonons nothing is absorbed between the two.", "The transition across r²SCAN's least direct gap is weak: its Kane energy 2|p|²/m is 0.02 eV, as a mean over polarisations. The first transition at that point whose mean Kane energy is 1 eV or more lies 0.82 eV higher.", "The polarisations' onsets lie close together: their spread, from where one reaches 1 per μm to where all do, is 0.01 eV.", "Up to 11 eV, the mean ε₂, smoothed by 0.1 eV, has peaks of 7.9 at 4.6 eV, 7.5 at 6.0 eV and 7.4 at 7.5 eV.", "Sunlight (AM1.5G) offers 5.2 mA/cm² above the band gap of 2.59 eV, of which a film 500 nm thick on a mirror, with no reflection at its front, absorbs 0.3 by direct transitions. With only the radiative loss of a perfect absorber with that gap, a film's efficiency would be 0.5%. With so indirect a gap a real film also absorbs with a phonon's help, as silicon does, and could be far more efficient.", "If this gap lies between the filled and the empty d levels of Co, HSE06 may overstate it, since in pyrite it sets such levels over 1 eV farther apart than GW does (Zhang and Jiang, 2021, Front. Chem. 9, 747972). The onsets would then be too high, and the index too low."]}, "run_times": {"this_property": ["HSE06 single point with band energies (16 atoms, 64 k-points, bands at 7 k-points, spin-polarised): 65 s on 16 vCPUs (Intel Xeon).", "r²SCAN single point with independent-particle optics (16 atoms, 392 k-points, 109 bands, k·p interpolation between the k-points, spin-polarised): 83 s on 16 vCPUs (Intel Xeon).", "r²SCAN single point with independent-particle optics (16 atoms, 392 k-points, 1 k-point for the optics, 55 empty bands, spin-polarised): 22 s on 16 vCPUs (Intel Xeon).", "Together these used 45 vCPU-minutes."]}}